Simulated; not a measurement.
{"formula": "CePt2In2", "space_group": "P2_1/m", "property": "orbital make-up of the electronic states", "method": {"name": "r²SCAN, with Löwdin's projections of the states", "program": "our DFT code", "known_error": "In our tests on 61 crystals, our DFT code and VASP agreed within 0.05 eV on a centre and 1 point on a share nine times in ten, but another choice of orbitals often changes a share by 10 to 60% of itself, and typically moves a centre by 0.1 eV, or by 0.3 for an early metal's d and 0.7 for a metal's p."}, "notes": ["Our DFT code projects the states on free atoms' orbitals, made orthogonal by Löwdin's method, and our own script averages over energy, so counts and shares are approximate.", "A shell's centre is the mean energy of the middle 80% of its filled states, over all its element's atoms, and its marks are the means around their 10% and 90% points. Its count includes its share of the bonds, so a formally empty shell has one too.", "Energies are from the Fermi level, and states are counted down to −12 eV, or −17 for Ce 5d, In 5s and In 5p. A shell may have gaps between its marks, so its centre is a mean and needn't be a level. Weight in a distant band can pull a mark far out, and the centre too.", "Densities of states are of both spins, and are converged to about 5%, except beside narrow peaks and in dips. Those at the Fermi level are averaged over about 0.1 eV, so beside a steep edge they take in its tail.", "The rest of the states lies in shells that aren't named, such as most elements' outer s, or in no orbital, as between the atoms. Most metals' empty p shells aren't projected on, so their neighbours' counts and shares take in part of that weight.", "The d shell of Ce is wide enough to take in part of the neighbours' states, so its weight in the filled states and at the Fermi level can be too high.", "These states are calculated without spin–orbit coupling, which would split Ce 4f, In 5p and Pt 5d.", "The remaining notes are on the crystal's structure and ground state.", "r²SCAN leaves the 4f electron of trivalent Ce at the Fermi level, which can make an insulator a metal. A partly filled 4f shell has several states in r²SCAN, and a calculation can end in one that is up to 0.1 eV per atom above the lowest.", "r²SCAN can give a metal moments that are too large, or that the real one lacks, and can choose the wrong order."], "caution": "The crystal's structure or ground state is in some doubt; see the notes after the results.", "structure": {"cell": {"a": 10.266, "b": 4.48, "c": 10.315, "beta": 117.06}, "sites": [["Ce", "2e", 0.0454, 0.25, 0.2912], ["Ce", "2e", 0.4017, 0.25, 0.2101], ["Pt", "2e", 0.0703, 0.25, 0.6019], ["Pt", "2e", 0.1607, 0.25, 0.9228], ["Pt", "2e", 0.3767, 0.25, 0.7963], ["Pt", "2e", 0.7071, 0.25, 0.6335], ["In", "2e", 0.4062, 0.25, 0.5394], ["In", "2e", 0.6454, 0.25, 0.0539], ["In", "2e", 0.772, 0.25, 0.3977], ["In", "2e", 0.8828, 0.25, 0.9255]], "relaxed_in": "r²SCAN", "starting_structure": "a calculated one from the Materials Project"}, "values": {"filled_shells": {"Ce 5d": {"electrons_per_atom": 2.2, "centre_eV": -2.96, "lower_mark_eV": -6.4, "upper_mark_eV": -0.4}, "Ce 4f": {"electrons_per_atom": 1.2, "centre_eV": -0.34, "lower_mark_eV": -2.4, "upper_mark_eV": -0.1}, "Pt 5d": {"electrons_per_atom": 9.0, "centre_eV": -3.31, "lower_mark_eV": -4.7, "upper_mark_eV": -1.9}, "In 5s": {"electrons_per_atom": 1.1, "centre_eV": -6.05, "lower_mark_eV": -8.4, "upper_mark_eV": -1.6}, "In 5p": {"electrons_per_atom": 2.0, "centre_eV": -3.27, "lower_mark_eV": -6.9, "upper_mark_eV": -0.5}}, "states_at_the_fermi_level_per_eV_per_atom": 0.66, "mean_states_per_eV_per_atom_in_ranges_from_the_fermi_level": {"−1.5 to 0 eV": 0.58, "−0.3 to 0 eV": 0.95, "0 to 0.3 eV": 0.49, "0 to 1.5 eV": 0.98}, "shares_at_the_fermi_level_percent": {"Ce 4f": 50, "In 5p": 19, "Ce 5d": 13, "Pt 5d": 11, "In 5s": 2, "the rest": 5}, "states_at_the_fermi_level_per_eV_per_atom_of_its_element": {"Ce 5d": 0.42, "Ce 4f": 1.66, "Pt 5d": 0.18, "In 5s": 0.035, "In 5p": 0.31}}, "ground_state": {"method": "r²SCAN", "program": "our DFT code", "energy_above_hull_meV_per_atom": 0, "magnetic_order": "antiferromagnetic", "kind_of_order_is_decided_in_this_method": false}, "notes_on_the_results": {"notes": ["Within 1.5 eV of the Fermi level the density of states, per eV and atom and averaged over about 0.1 eV, is highest (3.36) at the upper end of that range. Within 1.5 eV of the Fermi level it is lowest (0.41) at −0.90 eV.", "The remaining notes are on the crystal's structure and ground state.", "The magnetic order is undecided, since the lowest states are too close to rank with confidence."]}, "run_times": {"this_property": ["Our DFT code, r²SCAN single point with density of states (40 atoms, 4×4×4 k-mesh, 448-point k-mesh for the density of states, spin-polarised): 38 min on 32 vCPUs (Intel Xeon)."]}}